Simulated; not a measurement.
{"formula": "BaSe2", "space_group": "C2/c", "property": "point defect", "of": {"defect": "P on Se's site"}, "method": {"name": "HSE06 supercell at one k-point, with the atoms held where r²SCAN+rVV10 left them after a search in PBEsol, and corrected for its size", "program": "VASP 6.6.1, with our DFT code for the band gap and the permittivities, and pydefect 0.10.1 for the correction", "known_error": "Only two deep acceptors' levels were checked, which were 0.06 and 0.13 eV deeper than measured."}, "notes": ["Charges from +1 to −1 were calculated, in a supercell of 48 atoms whose images lie 9.9 Å apart. There, at one mean-value k-point, away from Γ, VASP relaxed nine defect structures with PBEsol, and then, with r²SCAN+rVV10, the best at each charge that the defect held. A relaxation stops, often at its first step in the second functional, once it is predicted to gain under 4 meV more in the first or 8 meV in the second, and that gain is counted. One that runs out of steps may have up to 50 meV left. The size correction (after Kumagai and Oba) uses a static permittivity of 8.4 to 13.5 by axis.", "Only the nearest neighbours are listed, so longer bonds may be left out."], "caution": "The crystal's structure or ground state is in some doubt; see the notes after the results.", "values": {"host_band_gap_eV": 1.64, "stable_charges": [1, 0, -1], "transition_levels": [{"charges": "+1/0", "above_valence_band_eV": 0.14, "below_conduction_band_eV": 1.5}, {"charges": "0/-1", "above_valence_band_eV": 1.26, "below_conduction_band_eV": 0.38}]}, "structure": {"cell": {"a": 9.775, "b": 4.915, "c": 9.314, "beta": 117.87}, "sites": [["Ba", "4e", 0, 0.1279, 0.25], ["Se", "8f", 0.1567, 0.3711, 0.0271]], "relaxed_in": "r²SCAN+rVV10", "starting_structure": "a measured one from the Crystallography Open Database"}, "ground_state": {"method": "r²SCAN+rVV10", "program": "our DFT code", "energy_above_hull_meV_per_atom": 11, "magnetic_order": "none"}, "notes_on_the_results": {"notes": ["VASP then ran HSE06 on three of the defect's structures and on the perfect cell, with the atoms held. Those are the states that were stable in r²SCAN or might become so, and the hybrid hasn't tested any other charge. The valence-band top is the perfect cell's highest level, moved by r²SCAN's step from its k-point to the true top, and the gap of 1.6 eV is HSE06's by our DFT code.", "As the Fermi level rises through the gap, the defect's charge goes from +1 to 0, then −1. (+1/0) lies 0.14 eV above the valence-band top and 1.50 eV below the conduction-band bottom. (0/−1) lies 1.26 eV above the valence-band top and 0.38 eV below the conduction-band bottom.", "Counting from the valence-band top, the study from r²SCAN+rVV10's energies, in the same gap, has (+1/0) at 0.14 eV; (0/−1) at 1.23 eV.", "At a charge of −1, it has 2 Se at 2.31 to 2.35 Å, where Se had 1 Se at 2.42 Å, and lies 0.6 Å off the site, and one Se atom has moved 0.9 Å towards the defect's site. At a charge of 0, with one unpaired electron and 54% of the atoms' spin on one P, it has 2 Se at 2.24 Å, where Se had 1 Se at 2.42 Å, and lies 0.8 Å off the site, and one Se atom has moved 1.1 Å towards the defect's site. At a charge of +1, it has 2 Se at 2.22 Å, where Se had 1 Se at 2.42 Å, and lies 1.1 Å off the site, and 2 Se atoms have moved 0.9 to 1.1 Å towards the defect's site.", "The remaining notes are on the crystal's structure and ground state.", "At its size, the gap in r²SCAN+rVV10 is typically 20 to 40% too narrow, by our tests, and can be under half the real one."]}, "run_times": {"this_property": ["Our DFT code, r²SCAN single point, 2 runs (6 atoms): 7 s (60 k-points) and 14 s (240 k-points) on 4 vCPUs (AMD EPYC).", "Our DFT code, r²SCAN single point with band energies, 5 runs (6 atoms): from 6 s (60 k-points, bands at 15 k-points) to 15 s (60 k-points, bands at 103 k-points) on 4 vCPUs (AMD EPYC), summing to 53 s.", "Our DFT code, HSE06 single point with band energies (6 atoms, 81 k-points, bands at 7 k-points): 2.0 min on 16 vCPUs (AMD EPYC).", "Our DFT code, r²SCAN DFPT Γ-point phonons, permittivity and Born charges with their ground state (6 atoms, 120 k-points, 800-point k-mesh for the density and further k-points of its own for the field's response): 2.3 min on 16 vCPUs (AMD EPYC).", "pydefect, finite-size charge corrections, 10 runs: 2 to 3 s each on 4 vCPUs, summing to 23 s.", "Its runs, timed or not, include those on the perfect crystal, and the semilocal search for the defect's structures."]}}